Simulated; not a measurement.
{"formula": "LaY5Sc2", "space_group": "Pbam", "property": "relaxed structure and formation energy", "method": {"name": "r²SCAN", "program": "dft", "known_error": "On alloys and other crystals with few anions or none in our tests, it missed measured formation enthalpies by 0.05 eV per atom and volumes by 1.5% on average. Its competing phases and elements may have used any of our builds. Put on one zero, their energies agreed within 0.13 meV per atom in nine of ten, but about one magnetic run in fifty ended in another state."}, "notes": ["A learned potential took the relaxation's first steps, and DFT finished it. No distortion of lower symmetry was looked for, except any that an order of spins or orbitals brings, so the crystal may be unstable against one.", "The hull is built from a list of measured and predicted phases of these elements, in the same method. Most of those were relaxed by a learned potential and then loosely by DFT, which in a few left the potential's cell as it was.", "In our tests the cohesive energies of 22 transition metals missed by 0.4 eV per atom on average, and a compound carries its elements' errors in proportion.", "The states at the Fermi level are averaged over about 0.1 eV.", "A label such as Y1 counts that element's sites, in the structure's order.", "The formation energy is relative to double hcp La, hcp Y (ferromagnetic in r²SCAN, unlike the real metal; the moments lower that metal by about 40 meV per Y atom) and hcp Sc (ferromagnetic in r²SCAN, unlike the real metal; the moments lower that metal by about 40 meV per Sc atom).", "Our list of phases has no other structure of this formula, so none was compared.", "r²SCAN can give a metal moments that are too large, or that the real one lacks, and can choose the wrong order."], "caution": "Some of these results are doubtful; see the notes after them.", "structure": {"cell": {"a": 11.464, "b": 12.26, "c": 7.257}, "sites": [["La", "4g", 0.2467, 0.425, 0], ["Y", "4e", 0, 0, 0.2562], ["Y", "4g", -0.001, 0.7467, 0], ["Y", "4h", -0.0003, 0.2542, 0.5], ["Y", "8i", 0.2498, 0.6712, 0.2578], ["Sc", "4f", 0, 0.5, 0.2716], ["Sc", "4h", 0.2441, 0.4218, 0.5]], "relaxed_in": "r²SCAN", "before_relaxation": {"source": "a calculated one from the Alexandria database", "space_group": "Pbam", "cell": {"a": 11.369, "b": 12.225, "c": 7.111}, "sites": [["La", "4g", 0.2448, 0.4223, 0], ["Y", "4e", 0, 0, 0.2559], ["Y", "4g", 0.0007, 0.7463, 0], ["Y", "4h", 0.0006, 0.2552, 0.5], ["Y", "8i", 0.2495, 0.6682, 0.2564], ["Sc", "4f", 0, 0.5, 0.2609], ["Sc", "4h", 0.2453, 0.4185, 0.5]]}}, "values": {"formation_energy_eV_per_atom": 0.074, "energy_above_hull_meV_per_atom": 74, "cohesive_energy_eV_per_atom": 4.0, "band_gap_eV": 0.0, "states_at_fermi_level_per_eV_per_atom": 1.02, "unenhanced_sommerfeld_coefficient_mJ_per_K2_per_mol_of_atoms": 2.4, "density_g_per_cm3": 4.39, "volume_Å3_per_atom": 31.87, "magnetic_order": "antiferromagnetic", "kind_of_order_is_decided_in_this_method": true, "net_moment_μB_per_formula_unit": 0.0, "dimensions_of_bonding": 3, "is_polar": false, "nearest_neighbours_Å": {"Sc–Sc": 3.31, "Y–Sc": 3.44, "Y–Y": 3.48, "La–Y": 3.52}, "neighbours": {"La": "8 Y at 3.52 to 3.64 Å and 4 Sc (2 at 3.57 and 2 at 3.63 Å) [anticuboctahedron]", "Y1": "8 Y at 3.54 to 3.72 Å, 2 Sc at 3.56 Å and 2 La at 3.57 Å [cuboctahedron]", "Y2": "2 La at 3.52 and 3.64 Å, 8 Y at 3.55 to 3.63 Å and 2 Sc at 3.61 Å [cuboctahedron]", "Y3": "4 Sc (2 at 3.44, 1 at 3.47 and 1 at 3.64 Å) and 8 Y at 3.48 to 3.63 Å [cuboctahedron]", "Y4": "7 Y at 3.48 to 3.74 Å, 3 Sc (1 at 3.53, 1 at 3.54 and 1 at 3.55 Å) and 2 La at 3.55 and 3.63 Å [anticuboctahedron]", "Sc1": "4 Sc (1 at 3.31, 2 at 3.39 and 1 at 3.94 Å), 6 Y (2 at 3.44, 2 at 3.55 and 2 at 3.61 Å) and 2 La at 3.57 Å [cuboctahedron]", "Sc2": "2 Sc at 3.39 Å, 8 Y at 3.47 to 3.64 Å and 2 La at 3.63 Å [anticuboctahedron]"}, "lowest_mixture_of_other_formulas": [{"formula": "Y", "share_of_atoms": 0.625}, {"formula": "Sc", "share_of_atoms": 0.25}, {"formula": "La", "share_of_atoms": 0.125}], "energy_above_that_mixture_meV_per_atom": 74}, "notes_on_the_results": {"notes": ["In its magnetic order, a distortion shifts atoms by up to 0.04 Å, which is averaged out in the structure that is given."]}, "run_times": {"relaxation_and_ground_state": ["The learned potential PET-MAD, first guess at the structure, which DFT may not use (32 atoms): 20 s on 4 vCPUs (Intel Xeon).", "r²SCAN single point (32 atoms, 8 k-points, spin-polarised): 1.7 min on 4 vCPUs (AMD EPYC).", "r²SCAN single point, 56 runs: from 11 s (32 atoms, 45 k-points, light settings) to 29 min (64 atoms, 3×3×3 k-mesh, spin-polarised, light settings) on 16 vCPUs, summing to 3.8 h.", "r²SCAN relaxation, 2 runs (spin-polarised): 2.5 min (32 atoms, 54 k-points, 6 steps) and 14 min (64 atoms, 24 k-points, 5 steps) on 16 vCPUs.", "r²SCAN single point, 8 runs (spin-polarised, light settings): from 4.2 min (32 atoms, 45 k-points) to 36 min (64 atoms, 3×3×3 k-mesh) on 16 vCPUs, summing to 2.1 h.", "r²SCAN single point with band energies (64 atoms, 48 k-points, bands at 71 k-points, spin-polarised): 8.9 min on 16 vCPUs (AMD EPYC).", "Together these used 100 vCPU-hours."]}}